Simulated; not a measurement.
{"formula": "K3As2Br6Cl3", "space_group": "P-3m1", "property": "effective masses", "method": {"name": "r²SCAN+rVV10 without spin–orbit coupling or phonons, as the bare bands' conductivity masses, averaged over each edge's carriers at 300 K", "program": "The DFT code and BoltzTraP2 26.3.1", "known_error": "In our tests against HSE06 with spin–orbit coupling, r²SCAN's mean masses were 8% off for the electrons of 12 semiconductors and 13% off for the holes of nine, which were mostly too light."}, "notes": ["A carrier's mass is the harmonic mean over directions.", "The distance to the next band is the least at one k-point, among the states within 0.1 eV of the edge.", "Coordinates of k are in the reciprocal axes of the conventional cell.", "The remaining notes are on the crystal's structure and ground state.", "The gap of a halide in r²SCAN+rVV10 is typically 25 to 35% too narrow, by our tests."], "caution": "The crystal's structure or ground state is in some doubt; see the notes after the results.", "values": {"electron_mass_mₑ": 0.36, "electron_masses_by_direction_mₑ": {"in the ab plane": 0.32, "along c": 0.47}, "electron_density_of_states_mass_mₑ": 0.36, "effective_density_of_conduction_states_at_300_K_per_cm3": 5.4e+18, "conduction_bottom_at": "Γ", "distance_to_the_next_conduction_band_eV": 0.82, "hole_mass_mₑ": 1.0, "hole_masses_by_direction_mₑ": {"in the ab plane": 2.0, "along c": 0.51}, "hole_density_of_states_mass_mₑ": 2.9, "effective_density_of_valence_states_at_300_K_per_cm3": 1.3e+20, "valence_top_at": "near k = (0.17, 0, 0)", "distance_to_the_next_valence_band_eV": 0.72}, "structure": {"cell": {"a": 7.309, "c": 9.047}, "sites": [["K", "1a", 0, 0, 0], ["K", "2d", "1/3", "2/3", 0.2911], ["As", "2d", "1/3", "2/3", 0.8165], ["Br", "6i", 0.1678, 0.8322, 0.6702], ["Cl", "3e", 0.5, 0, 0]], "relaxed_in": "r²SCAN+rVV10", "starting_structure": "a calculated one, made by putting other elements into a structure from the Materials Project or the Crystallography Open Database and relaxing it with the learned potential PET-OMat"}, "ground_state": {"method": "r²SCAN+rVV10", "program": "dft", "energy_above_hull_meV_per_atom": 6, "magnetic_order": "none"}, "notes_on_the_results": {"notes": ["The remaining notes are on the crystal's structure and ground state.", "The crystal's strongest bonds, judged by their lengths, formed layers before its relaxation, and now form a three-dimensional network."]}, "run_times": {"this_property": ["r²SCAN+rVV10 single point with band energies, 6 runs (14 atoms, 36 k-points): from 7 s (bands at 24 k-points) to 25 s (bands at 320 k-points) on 16 vCPUs, summing to 92 s.", "r²SCAN+rVV10 single point with band energies (14 atoms, 36 k-points, bands at 1 k-point): 17 s on 4 vCPUs (Intel Xeon).", "BoltzTraP2, band interpolation and Boltzmann transport (14 atoms, 3 bands, 462 irreducible k-points): 10 s on 4 vCPUs (AMD EPYC).", "Together these used 26 vCPU-minutes."]}}